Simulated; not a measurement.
{"formula": "LaRu2Ga2", "space_group": "I4/mmm", "property": "orbital make-up of the electronic states", "method": {"name": "r²SCAN, with Löwdin's projections of the states", "program": "our DFT code", "known_error": "In our tests on 61 crystals, our DFT code and VASP agreed within 0.05 eV on a centre and 1 point on a share nine times in ten, but another choice of orbitals often changes a share by 10 to 60% of itself, and typically moves a centre by 0.1 eV, or by 0.3 for an early metal's d and 0.7 for a metal's p."}, "notes": ["Our DFT code projects the states on free atoms' orbitals, made orthogonal by Löwdin's method, and our own script averages over energy, so counts and shares are approximate.", "A shell's centre is the mean energy of the middle 80% of its filled states, over all its element's atoms, and its marks are the means around their 10% and 90% points. Its count includes its share of the bonds, so a formally empty shell has one too.", "Energies are from the Fermi level, and states are counted down to −12 eV, or −17 for La 5d, Ga 4s and Ga 4p. A shell may have gaps between its marks, so its centre is a mean and needn't be a level. Weight in a distant band can pull a mark far out, and the centre too.", "Densities of states are of both spins, and are converged to about 5%, except beside narrow peaks and in dips. Those at the Fermi level are averaged over about 0.1 eV, so beside a steep edge they take in its tail.", "The rest of the states lies in shells that aren't named, such as most elements' outer s, or in no orbital, as between the atoms. Most metals' empty p shells aren't projected on, so their neighbours' counts and shares take in part of that weight.", "The d shell of La is wide enough to take in part of the neighbours' states, so its weight in the filled states and at the Fermi level can be too high.", "The f shell of La is empty in the free atom, so its count is mixed in from other states, and its weight in the filled states and at the Fermi level depends much on the projection."], "values": {"filled_shells": {"La 5d": {"electrons_per_atom": 2.0, "centre_eV": -2.69, "lower_mark_eV": -6.5, "upper_mark_eV": -0.7}, "La 4f": {"electrons_per_atom": 0.2, "centre_eV": -1.71, "lower_mark_eV": -4.1, "upper_mark_eV": -0.4}, "Ru 4d": {"electrons_per_atom": 7.4, "centre_eV": -2.4, "lower_mark_eV": -4.2, "upper_mark_eV": -0.8}, "Ga 4s": {"electrons_per_atom": 1.1, "centre_eV": -6.8, "lower_mark_eV": -8.5, "upper_mark_eV": -3.2}, "Ga 4p": {"electrons_per_atom": 1.9, "centre_eV": -3.11, "lower_mark_eV": -6.8, "upper_mark_eV": -0.8}}, "states_at_the_fermi_level_per_eV_per_atom": 0.96, "mean_states_per_eV_per_atom_in_ranges_from_the_fermi_level": {"−1.5 to 0 eV": 0.8, "−0.3 to 0 eV": 0.6, "0 to 0.3 eV": 0.77, "0 to 1.5 eV": 0.73}, "shares_at_the_fermi_level_percent": {"Ru 4d": 54, "Ga 4p": 24, "La 5d": 13, "Ga 4s": 2, "La 4f": 2, "the rest": 6}, "states_at_the_fermi_level_per_eV_per_atom_of_its_element": {"La 5d": 0.61, "La 4f": 0.077, "Ru 4d": 1.29, "Ga 4s": 0.042, "Ga 4p": 0.58}}, "structure": {"cell": {"a": 4.326, "c": 10.16}, "sites": [["La", "2a", 0, 0, 0], ["Ru", "4e", 0, 0, 0.3845], ["Ga", "4d", 0, 0.5, 0.25]], "relaxed_in": "r²SCAN", "starting_structure": "a calculated one from the Alexandria database"}, "ground_state": {"method": "r²SCAN", "program": "our DFT code", "energy_above_hull_meV_per_atom": 84, "magnetic_order": "none"}, "notes_on_the_results": {"notes": ["Within 1.5 eV of the Fermi level the density of states, per eV and atom and averaged over about 0.1 eV, is highest (1.28) at −0.80 eV. It stays above half of that from −1.68 to −0.63 eV, which reaches beyond those 1.5 eV. Within 1.5 eV of the Fermi level it is lowest (0.25) at −0.40 eV."]}, "run_times": {"this_property": ["Our DFT code, r²SCAN single point with density of states (5 atoms, 9×9×9 k-mesh, 17×17×17 k-mesh for the density of states): 54 s on 4 vCPUs (Intel Xeon)."]}}